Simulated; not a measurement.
{"formula": "Sr4Mg3Zn", "space_group": "P4/mmm", "property": "relaxed structure and formation energy", "method": {"name": "r²SCAN", "program": "dft", "known_error": "On alloys and other crystals with few anions or none in our tests, it missed measured formation enthalpies by 0.05 eV per atom and volumes by 1.5% on average. Its competing phases and elements may have used any of our builds. Put on one zero, their energies agreed within 0.13 meV per atom in nine of ten, but about one magnetic run in fifty ended in another state."}, "notes": ["A learned potential took the relaxation's first steps, and DFT finished it. No distortion of lower symmetry was looked for, except any that an order of spins or orbitals brings, so the crystal may be unstable against one.", "The hull is built from a list of measured and predicted phases of these elements, in the same method. Most of those were relaxed by a learned potential and then loosely by DFT, which in a few left the potential's cell as it was.", "The states at the Fermi level are averaged over about 0.1 eV.", "A label such as Sr1 counts that element's sites, in the structure's order.", "The formation energy is relative to fcc Sr (ferromagnetic in r²SCAN, unlike the real metal; the moments lower that metal by about 8 meV per Sr atom), hcp Mg and hcp Zn.", "Our list of phases has no other structure of this formula, so none was compared."], "structure": {"cell": {"a": 4.052, "c": 17.006}, "sites": [["Sr", "2g", 0, 0, 0.1293], ["Sr", "2g", 0, 0, 0.3902], ["Mg", "1c", 0.5, 0.5, 0], ["Mg", "2h", 0.5, 0.5, 0.258], ["Zn", "1d", 0.5, 0.5, 0.5]], "relaxed_in": "r²SCAN", "before_relaxation": {"source": "a calculated one from the Alexandria database", "space_group": "P4/mmm", "cell": {"a": 4.012, "c": 17.249}, "sites": [["Sr", "2g", 0, 0, 0.1291], ["Sr", "2g", 0, 0, 0.3894], ["Mg", "1c", 0.5, 0.5, 0], ["Mg", "2h", 0.5, 0.5, 0.2575], ["Zn", "1d", 0.5, 0.5, 0.5]]}}, "values": {"formation_energy_eV_per_atom": -0.07, "energy_above_hull_meV_per_atom": 42, "cohesive_energy_eV_per_atom": 1.79, "band_gap_eV": 0.0, "states_at_fermi_level_per_eV_per_atom": 0.81, "unenhanced_sommerfeld_coefficient_mJ_per_K2_per_mol_of_atoms": 1.9, "density_g_per_cm3": 2.91, "volume_Å3_per_atom": 34.9, "magnetic_order": "none", "dimensions_of_bonding": 3, "is_polar": false, "nearest_neighbours_Å": {"Sr–Zn": 3.42, "Sr–Mg": 3.61}, "neighbours": {"Sr1": "8 Mg at 3.61 Å and 4 Sr at 4.05 Å", "Sr2": "4 Zn at 3.42 Å, 4 Mg at 3.64 Å and 5 Sr (1 at 3.73 and 4 at 4.05 Å)", "Mg1": "8 Sr at 3.61 Å", "Mg2": "8 Sr (4 at 3.61 and 4 at 3.64 Å)", "Zn": "8 Sr at 3.42 Å [cube]"}, "lowest_mixture_of_other_formulas": [{"formula": "SrMg2", "space_group": "P6_3/mmc", "share_of_atoms": 0.562, "formation_energy_eV_per_atom": -0.111, "structure_is_from": "the Materials Project"}, {"formula": "SrZn", "space_group": "Pnma", "share_of_atoms": 0.25, "formation_energy_eV_per_atom": -0.201, "structure_is_from": "the Materials Project"}, {"formula": "Sr", "share_of_atoms": 0.188}], "energy_above_that_mixture_meV_per_atom": 42}, "notes_on_the_results": {"notes": ["The relaxed crystal is itself among the listed phases, one from Alexandria.", "No lower state came from starting with parallel or opposed spins."]}, "run_times": {"relaxation_and_ground_state": ["The learned potential PET-MAD, first guess at the structure, which DFT may not use (8 atoms): 11 s on 4 vCPUs (AMD EPYC).", "r²SCAN single point, 10 runs: from 8 s (8 atoms, 128 k-points, light settings) to 23 s (16 atoms, 72 k-points, spin-polarised, light settings) on 4 vCPUs (AMD EPYC), summing to 2.6 min.", "r²SCAN single point (16 atoms, 72 k-points, spin-polarised, light settings): 17 s on 16 vCPUs (AMD EPYC).", "r²SCAN relaxation (8 atoms, 243 k-points, 5 steps): 10 s on 16 vCPUs (AMD EPYC).", "r²SCAN single point with band energies (8 atoms, 196 k-points, bands at 103 k-points): 6 s on 16 vCPUs (AMD EPYC).", "Together these used 20 vCPU-minutes."]}}